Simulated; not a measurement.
{"formula": "KCrGeS3", "space_group": "P2_1/m", "property": "Bader charges", "method": {"name": "r²SCAN, with Bader's analysis of the density", "program": "our DFT code", "known_error": "In our tests on over 100 crystals, our DFT code's and VASP's mean charges of an element differed by 0.01 e in the median, and by about 0.3 e at most, in perchlorates, where our DFT code's match a calculation with all the electrons."}, "notes": ["Sites are numbered by element in the order of the structure's list, and are given only where an element's atoms differ by 0.05 e or more.", "A Bader charge is not an oxidation state: in a salt it's usually smaller, and in an alloy it also counts how the atoms share the space.", "Our own script averages the atoms' charges, and gives any maximum of the density on a bond between two like atoms of a non-metal or metalloid to those atoms.", "The remaining notes are on the crystal's structure and ground state.", "r²SCAN can choose the wrong magnetic order, or give one to a crystal that really has none."], "caution": "The crystal's structure or ground state is in some doubt; see the notes after the results.", "structure": {"cell": {"a": 7.904, "b": 3.633, "c": 10.229, "beta": 111.22}, "sites": [["K", "2e", 0.2087, 0.25, 0.2475], ["Cr", "2e", 0.6234, 0.25, 0.1501], ["Ge", "2e", 0.144, 0.25, 0.5604], ["S", "2e", 0.1468, 0.25, 0.7869], ["S", "2e", 0.5952, 0.25, 0.9104], ["S", "2e", 0.6401, 0.25, 0.3962]], "relaxed_in": "r²SCAN", "starting_structure": "a calculated one from the Open Quantum Materials Database"}, "values": {"mean_charges_e": {"K": 0.83, "Cr": 1.42, "Ge": 0.75, "S": -1.0}, "charges_of_unlike_sites_e": {"S1": -1.02, "S2": -1.03, "S3": -0.95}, "mean_basin_volumes_Å3": {"K": 21.8, "Cr": 9.9, "Ge": 17.4, "S": 28.3}}, "ground_state": {"method": "r²SCAN", "program": "our DFT code", "energy_above_hull_meV_per_atom": 41, "magnetic_order": "ferromagnetic", "kind_of_order_is_decided_in_this_method": false}, "notes_on_the_results": {"notes": ["The basins leave out 2% of the cell, where the density is under 0.001 electrons per bohr³.", "The remaining notes are on the crystal's structure and ground state.", "The magnetic order is undecided, since the lowest states are too close to rank with confidence.", "Without a U, the gap in r²SCAN of a compound with moments on an open d shell can be several times too narrow."]}, "run_times": {"this_property": ["Our DFT code, r²SCAN single point with Bader charges (12 atoms, 144 k-points, spin-polarised): 48 s on 16 vCPUs (Intel Xeon)."]}}